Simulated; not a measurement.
{"formula": "Cs2Pb2Si2O7", "space_group": "P-3m1", "property": "Bader charges", "method": {"name": "r²SCAN, with Bader's analysis of the density", "program": "our DFT code", "known_error": "In our tests on over 100 crystals, our DFT code's and VASP's mean charges of an element differed by 0.01 e in the median, and by about 0.3 e at most, in perchlorates, where our DFT code's match a calculation with all the electrons."}, "notes": ["Sites are numbered by element in the order of the structure's list, and are given only where an element's atoms differ by 0.05 e or more.", "A Bader charge is not an oxidation state: in a salt it's usually smaller, and in an alloy it also counts how the atoms share the space.", "Our own script averages the atoms' charges, and gives any maximum of the density on a bond between two like atoms of a non-metal or metalloid to those atoms.", "The values leave out spin–orbit coupling.", "The remaining notes are on the crystal's structure and ground state.", "The gap in r²SCAN is typically 20 to 30% too narrow, by our tests."], "structure": {"cell": {"a": 5.788, "c": 8.406}, "sites": [["Cs", "2d", "1/3", "2/3", 0.4044], ["Pb", "2d", "1/3", "2/3", 0.8942], ["Si", "2c", 0, 0, 0.1967], ["O", "1a", 0, 0, 0], ["O", "6i", 0.1542, 0.8458, 0.7419]], "relaxed_in": "r²SCAN", "starting_structure": "a calculated one, made by putting other elements into a structure from the Materials Project or the Crystallography Open Database and relaxing it with the learned potential PET-OMat"}, "values": {"mean_charges_e": {"Cs": 0.87, "Pb": 1.28, "Si": 3.31, "O": -1.56}, "charges_of_unlike_sites_e": {"O1": -1.73, "O2": -1.53}, "mean_basin_volumes_Å3": {"Cs": 32.6, "Pb": 26.6, "Si": 2.9, "O": 17.0}}, "ground_state": {"method": "r²SCAN", "program": "our DFT code", "energy_above_hull_meV_per_atom": 0, "magnetic_order": "none"}, "run_times": {"this_property": ["Our DFT code, r²SCAN single point with Bader charges (13 atoms, 240 k-points): 30 s on 4 vCPUs (Intel Xeon)."]}}